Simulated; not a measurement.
{"formula": "Na3CrF6", "space_group": "P2_1/c", "property": "infrared spectrum", "method": {"name": "r²SCAN+U (U = 1 eV on Cr), from the harmonic vibrations at Γ and the Born charges, with those charges from Berry phases, and with the electronic permittivity in HSE06", "program": "dft", "known_error": "In our tests of r²SCAN on 200 measured infrared and Raman lines of 41 crystals, half of the frequencies were within 1.6% and nine in ten within 7%, soft ones worst, but no intensity was compared with a measurement; none of those tests was on a magnet."}, "notes": ["In our tests HSE06's electronic permittivity was 5% below the measured one in MnO, and 7 to 25% below PBEsol+U's in four oxides.", "By symmetry, the optical modes are 12Ag + 12Bg, seen in Raman spectra alone; and 17Au + 16Bu, seen in infrared spectra alone.", "Only a few kinds of bond are examined in naming a mode's motion, so it may also stretch others.", "The lines are at their harmonic, transverse frequencies. Stability away from Γ wasn't calculated. Intensities are areas, averaged over directions and for a mole of the formula as it's written. A relative one has the largest as 100, and is null where symmetry forbids the line. Brackets give the direction of the field that is absorbed. Only the main shares of the kinetic energy are given.", "The remaining notes are on the crystal's structure and ground state.", "In our tests on five chlorides and bromides, the gap in r²SCAN with a U was up to 1.5 eV too narrow. We have tested no fluoride, whose gap may be several eV too narrow.", "r²SCAN+U can choose the wrong magnetic order, or give one to a crystal that really has none."], "caution": "Some of these results are doubtful; see the notes after them.", "structure": {"cell": {"a": 5.43, "b": 5.697, "c": 9.495, "beta": 124.27}, "sites": [["Na", "2a", 0, 0, 0], ["Na", "4e", 0.2246, 0.0621, 0.7445], ["Cr", "2d", 0.5, 0, 0.5], ["F", "4e", 0.16, 0.1783, 0.4466], ["F", "4e", 0.2591, 0.7216, 0.4272], ["F", "4e", 0.3934, 0.0562, 0.2731]], "relaxed_in": "r²SCAN+U (U = 1 eV on Cr)", "starting_structure": "a measured one from the Crystallography Open Database"}, "values": {"infrared_active_lines": 33, "strongest_line_cm-1": 516, "its_intensity_km_per_mol": 410, "total_intensity_km_per_mol": 2009, "highest_polar_longitudinal_frequency_cm-1": 621, "lines": [{"frequency_cm-1": 76, "symmetry": "Au (∥ b)", "relative_intensity": 1, "raman_active": false, "kinetic_energy": "F 55%, Cr 24%, Na 21%", "motion": "shifts CrF₆ groups"}, {"frequency_cm-1": 77, "symmetry": "Bu (⊥ b)", "relative_intensity": 14, "raman_active": false, "kinetic_energy": "F 58%, Na 22%, Cr 20%", "motion": "shifts CrF₆ groups"}, {"frequency_cm-1": 80, "symmetry": "Ag", "relative_intensity": null, "raman_active": true, "kinetic_energy": "F 64%, Na 36%", "motion": "turns CrF₆ groups"}, {"frequency_cm-1": 86, "symmetry": "Bg", "relative_intensity": null, "raman_active": true, "kinetic_energy": "F 85%", "motion": "turns CrF₆ groups"}, {"frequency_cm-1": 92, "symmetry": "Ag", "relative_intensity": null, "raman_active": true, "kinetic_energy": "F 90%", "motion": "turns CrF₆ groups"}, {"frequency_cm-1": 128, "symmetry": "Au (∥ b)", "relative_intensity": 0, "raman_active": false, "kinetic_energy": "Na 49%, F 33%, Cr 18%"}, {"frequency_cm-1": 130, "symmetry": "Au (∥ b)", "relative_intensity": 2, "raman_active": false, "kinetic_energy": "Na 62%, F 25%"}, {"frequency_cm-1": 135, "symmetry": "Bg", "relative_intensity": null, "raman_active": true, "kinetic_energy": "F 78%, Na 22%", "motion": "turns CrF₆ groups"}, {"frequency_cm-1": 140, "symmetry": "Bg", "relative_intensity": null, "raman_active": true, "kinetic_energy": "F 82%, Na 18%", "motion": "turns CrF₆ groups"}, {"frequency_cm-1": 146, "symmetry": "Bu (⊥ b)", "relative_intensity": 19, "raman_active": false, "kinetic_energy": "Na 58%, F 26%, Cr 16%"}, {"frequency_cm-1": 149, "symmetry": "Ag", "relative_intensity": null, "raman_active": true, "kinetic_energy": "Na 73%, F 27%"}, {"frequency_cm-1": 155, "symmetry": "Au (∥ b)", "relative_intensity": 5, "raman_active": false, "kinetic_energy": "Na 65%, F 27%"}, {"frequency_cm-1": 155, "symmetry": "Bu (⊥ b)", "relative_intensity": 2, "raman_active": false, "kinetic_energy": "Na 78%, F 21%"}, {"frequency_cm-1": 166, "symmetry": "Ag", "relative_intensity": null, "raman_active": true, "kinetic_energy": "F 69%, Na 31%", "motion": "turns CrF₆ groups"}, {"frequency_cm-1": 167, "symmetry": "Bg", "relative_intensity": null, "raman_active": true, "kinetic_energy": "Na 73%, F 27%"}, {"frequency_cm-1": 170, "symmetry": "Bu (⊥ b)", "relative_intensity": 25, "raman_active": false, "kinetic_energy": "F 49%, Na 47%"}, {"frequency_cm-1": 179, "symmetry": "Au (∥ b)", "relative_intensity": 2, "raman_active": false, "kinetic_energy": "F 58%, Na 42%"}, {"frequency_cm-1": 186, "symmetry": "Au (∥ b)", "relative_intensity": 2, "raman_active": false, "kinetic_energy": "F 63%, Na 32%", "motion": "bends CrF₆ groups"}, {"frequency_cm-1": 202, "symmetry": "Ag", "relative_intensity": null, "raman_active": true, "kinetic_energy": "Na 59%, F 41%"}, {"frequency_cm-1": 204, "symmetry": "Bu (⊥ b)", "relative_intensity": 16, "raman_active": false, "kinetic_energy": "Na 71%, F 26%"}, {"frequency_cm-1": 208, "symmetry": "Bg", "relative_intensity": null, "raman_active": true, "kinetic_energy": "Na 56%, F 44%"}, {"frequency_cm-1": 208, "symmetry": "Au (∥ b)", "relative_intensity": 6, "raman_active": false, "kinetic_energy": "Na 64%, F 21%, Cr 15%"}, {"frequency_cm-1": 214, "symmetry": "Bg", "relative_intensity": null, "raman_active": true, "kinetic_energy": "Na 84%, F 16%"}, {"frequency_cm-1": 219, "symmetry": "Ag", "relative_intensity": null, "raman_active": true, "kinetic_energy": "Na 72%, F 28%"}, {"frequency_cm-1": 221, "symmetry": "Au (∥ b)", "relative_intensity": 5, "raman_active": false, "kinetic_energy": "F 72%, Na 24%", "motion": "bends CrF₆ groups"}, {"frequency_cm-1": 222, "symmetry": "Bu (⊥ b)", "relative_intensity": 3, "raman_active": false, "kinetic_energy": "Na 55%, F 41%"}, {"frequency_cm-1": 236, "symmetry": "Bu (⊥ b)", "relative_intensity": 5, "raman_active": false, "kinetic_energy": "F 52%, Na 45%"}, {"frequency_cm-1": 245, "symmetry": "Au (∥ b)", "relative_intensity": 5, "raman_active": false, "kinetic_energy": "Na 51%, F 46%"}, {"frequency_cm-1": 251, "symmetry": "Bu (⊥ b)", "relative_intensity": 9, "raman_active": false, "kinetic_energy": "F 48%, Na 44%"}, {"frequency_cm-1": 255, "symmetry": "Au (∥ b)", "relative_intensity": 4, "raman_active": false, "kinetic_energy": "Na 69%, F 30%"}, {"frequency_cm-1": 259, "symmetry": "Bu (⊥ b)", "relative_intensity": 11, "raman_active": false, "kinetic_energy": "F 53%, Na 40%"}, {"frequency_cm-1": 265, "symmetry": "Ag", "relative_intensity": null, "raman_active": true, "kinetic_energy": "F 84%, Na 16%", "motion": "bends CrF₆ groups"}, {"frequency_cm-1": 270, "symmetry": "Au (∥ b)", "relative_intensity": 17, "raman_active": false, "kinetic_energy": "F 55%, Na 41%"}, {"frequency_cm-1": 280, "symmetry": "Ag", "relative_intensity": null, "raman_active": true, "kinetic_energy": "F 98%", "motion": "bends CrF₆ groups"}, {"frequency_cm-1": 282, "symmetry": "Bg", "relative_intensity": null, "raman_active": true, "kinetic_energy": "F 84%, Na 16%", "motion": "bends CrF₆ groups"}, {"frequency_cm-1": 284, "symmetry": "Bu (⊥ b)", "relative_intensity": 4, "raman_active": false, "kinetic_energy": "F 69%, Na 29%", "motion": "bends CrF₆ groups"}, {"frequency_cm-1": 292, "symmetry": "Ag", "relative_intensity": null, "raman_active": true, "kinetic_energy": "F 99%", "motion": "bends CrF₆ groups"}, {"frequency_cm-1": 299, "symmetry": "Bg", "relative_intensity": null, "raman_active": true, "kinetic_energy": "F 98%", "motion": "bends CrF₆ groups"}, {"frequency_cm-1": 303, "symmetry": "Bg", "relative_intensity": null, "raman_active": true, "kinetic_energy": "F 89%", "motion": "bends CrF₆ groups"}, {"frequency_cm-1": 304, "symmetry": "Au (∥ b)", "relative_intensity": 6, "raman_active": false, "kinetic_energy": "F 72%, Cr 22%", "motion": "bends CrF₆ groups"}, {"frequency_cm-1": 308, "symmetry": "Bu (⊥ b)", "relative_intensity": 8, "raman_active": false, "kinetic_energy": "F 73%, Cr 18%", "motion": "bends CrF₆ groups"}, {"frequency_cm-1": 325, "symmetry": "Bu (⊥ b)", "relative_intensity": 2, "raman_active": false, "kinetic_energy": "F 63%, Na 22%", "motion": "bends CrF₆ groups"}, {"frequency_cm-1": 330, "symmetry": "Au (∥ b)", "relative_intensity": 1, "raman_active": false, "kinetic_energy": "F 73%, Na 21%", "motion": "bends CrF₆ groups"}, {"frequency_cm-1": 338, "symmetry": "Bu (⊥ b)", "relative_intensity": 6, "raman_active": false, "kinetic_energy": "F 59%, Cr 21%, Na 20%", "motion": "bends CrF₆ groups"}, {"frequency_cm-1": 345, "symmetry": "Au (∥ b)", "relative_intensity": 0, "raman_active": false, "kinetic_energy": "F 60%, Na 24%, Cr 16%", "motion": "bends CrF₆ groups"}, {"frequency_cm-1": 440, "symmetry": "Ag", "relative_intensity": null, "raman_active": true, "kinetic_energy": "F 100%", "motion": "stretches Cr–F antisymmetrically"}, {"frequency_cm-1": 449, "symmetry": "Ag", "relative_intensity": null, "raman_active": true, "kinetic_energy": "F 100%", "motion": "stretches Cr–F antisymmetrically"}, {"frequency_cm-1": 450, "symmetry": "Bg", "relative_intensity": null, "raman_active": true, "kinetic_energy": "F 100%", "motion": "stretches Cr–F antisymmetrically"}, {"frequency_cm-1": 477, "symmetry": "Bg", "relative_intensity": null, "raman_active": true, "kinetic_energy": "F 98%", "motion": "stretches Cr–F antisymmetrically"}, {"frequency_cm-1": 509, "symmetry": "Bu (⊥ b)", "relative_intensity": 76, "raman_active": false, "kinetic_energy": "F 55%, Cr 45%", "motion": "stretches Cr–F antisymmetrically"}, {"frequency_cm-1": 516, "symmetry": "Au (∥ b)", "relative_intensity": 100, "raman_active": false, "kinetic_energy": "F 55%, Cr 45%", "motion": "stretches Cr–F antisymmetrically"}, {"frequency_cm-1": 519, "symmetry": "Bu (⊥ b)", "relative_intensity": 87, "raman_active": false, "kinetic_energy": "F 55%, Cr 45%", "motion": "stretches Cr–F antisymmetrically"}, {"frequency_cm-1": 539, "symmetry": "Ag", "relative_intensity": null, "raman_active": true, "kinetic_energy": "F 100%", "motion": "stretches Cr–F symmetrically"}, {"frequency_cm-1": 541, "symmetry": "Bg", "relative_intensity": null, "raman_active": true, "kinetic_energy": "F 99%", "motion": "stretches Cr–F symmetrically"}, {"frequency_cm-1": 541, "symmetry": "Au (∥ b)", "relative_intensity": 5, "raman_active": false, "kinetic_energy": "F 54%, Cr 45%", "motion": "stretches Cr–F antisymmetrically"}, {"frequency_cm-1": 547, "symmetry": "Bu (⊥ b)", "relative_intensity": 39, "raman_active": false, "kinetic_energy": "F 54%, Cr 45%", "motion": "stretches Cr–F antisymmetrically"}, {"frequency_cm-1": 560, "symmetry": "Au (∥ b)", "relative_intensity": 0, "raman_active": false, "kinetic_energy": "F 53%, Cr 47%", "motion": "stretches Cr–F antisymmetrically"}]}, "ground_state": {"method": "r²SCAN+U", "program": "dft", "energy_above_hull_meV_per_atom": 0, "magnetic_order": "ferromagnetic", "kind_of_order_is_decided_in_this_method": false}, "notes_on_the_results": {"notes": ["The second strongest line, at 519 cm⁻¹, is 87% as strong as the strongest, so a small error could make them change places.", "The Born charges, as means over directions and each element's atoms, are 1.09 for Na, 2.84 for Cr and −1.02 for F. A line's dipole needn't follow from the mean Born charges, since their principal values run from −1.61 to −0.70 for F.", "The remaining notes are on the crystal's structure and ground state.", "The magnetic order is undecided, since the lowest states are too close to rank with confidence.", "The gap depends on the order: in r²SCAN+U and on the same k-points, another state, with opposed spins and no net moment, has a gap that is 0.07 eV wider."]}, "run_times": {"this_property": ["r²SCAN+U finite-difference Γ-point phonons with their ground state (20 atoms, 36 k-points, spin-polarised): 3.5 min on 16 vCPUs (Intel Xeon).", "r²SCAN+U single point with Berry-phase polarisation, 31 runs (20 atoms, 60 k-points, spin-polarised): 8 to 29 s each on 16 vCPUs, summing to 8.2 min.", "HSE06 single point (20 atoms, 12 k-points, spin-polarised): 19 s on 16 vCPUs (AMD EPYC).", "HSE06 DFPT permittivity and Born charges with their ground state (20 atoms, 12 k-points, further k-points of its own for the field's response, spin-polarised): 4.9 min on 16 vCPUs (Intel Xeon).", "Together these used 4.5 vCPU-hours."]}}